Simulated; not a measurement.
{"formula": "Nb2Se9", "space_group": "P-1", "property": "Seebeck coefficient against doping and temperature", "of": {"carriers": "electrons"}, "method": {"name": "Boltzmann equation at a constant relaxation time, on HSE06's bands with spin–orbit coupling, as our own script fitted them to its levels and r²SCAN's", "program": "The DFT code and BoltzTraP2 26.3.1", "known_error": "In our tests on 16 doped crystals with gaps under 1 eV in r²SCAN, it missed 66 measured coefficients by 20 μV/K in the median, and nine in ten by under 70. Our checks add no k-points between the lines that a note describes, so a value can occasionally be off by several times what they show, above all where many bands cross near an edge, as in a supercell."}, "notes": ["Each mass is that of one parabolic band with as many electrons and the same conductivity or Seebeck coefficient.", "The values without an axis are for grains of all orientations side by side. In so low a symmetry the axes are the conductivity's principal ones, which are found anew at each doping and temperature.", "While one sign of carrier conducts, the coefficient depends on how the relaxation time changes with energy, and not on its length. The second set of values has scattering in proportion to the density of states, which in doped crystals missed measurements by more, nearly always falling short, and sometimes had the wrong sign.", "The highest power factor is sought among the dopings of 10¹⁷ to 10²¹ per cm³ that give the coefficient the carriers' own sign, and leave the Fermi level within 0.5 eV of the gap.", "Doping only moves the Fermi level in the static crystal's bands, which is crude at 10²¹ per cm³. Phonon drag and polarons are left out, and whether the crystal can be so doped or so heated isn't calculated."], "caution": "The crystal's structure or ground state is in some doubt; see the notes after the results.", "structure": {"cell": {"a": 8.213, "b": 8.351, "c": 8.464, "alpha": 98.83, "beta": 94.66, "gamma": 91.96}, "sites": [["Nb", "2i", 0.0838, 0.1375, 0.1023], ["Nb", "2i", 0.4109, 0.4022, 0.3626], ["Se", "2i", 0.0515, 0.5936, 0.7793], ["Se", "2i", 0.0759, 0.8405, 0.1747], ["Se", "2i", 0.1089, 0.2878, 0.4146], ["Se", "2i", 0.1666, 0.0258, 0.8104], ["Se", "2i", 0.2303, 0.4265, 0.0884], ["Se", "2i", 0.311, 0.6824, 0.5046], ["Se", "2i", 0.4046, 0.0954, 0.1913], ["Se", "2i", 0.4646, 0.3039, 0.6445], ["Se", "2i", 0.4734, 0.6889, 0.917]], "relaxed_in": "r²SCAN+rVV10", "starting_structure": "a calculated one from the Materials Project"}, "values": {"net_doping_per_cm3": [1e+18, 1e+19, 1e+20, 1e+21], "seebeck_coefficient_microvolt_per_K": {"300 K": [-612, -414, -223, -72], "600 K": [-695, -496, -300, -114], "900 K": [-728, -532, -334, -137]}, "seebeck_coefficient_with_scattering_by_density_of_states_microvolt_per_K": {"300 K": [-561, -364, -175, -55], "600 K": [-655, -457, -263, -98], "900 K": [-702, -506, -309, -124]}, "seebeck_coefficient_by_axis_microvolt_per_K": {"best conducting": {"300 K": [-617, -420, -229, -80], "600 K": [-704, -506, -309, -123], "900 K": [-737, -539, -341, -143]}, "second": {"300 K": [-599, -401, -208, -36], "600 K": [-664, -466, -268, -71], "900 K": [-690, -497, -299, -101]}, "third": {"300 K": [-596, -398, -204, -49], "600 K": [-669, -471, -274, -95], "900 K": [-702, -515, -318, -131]}}, "conductivity_over_relaxation_time_1e18_per_ohm_m_s": {"300 K": [0.022, 0.22, 2.1, 17], "600 K": [0.019, 0.19, 1.8, 16], "900 K": [0.016, 0.16, 1.6, 14]}, "conductivity_over_relaxation_time_by_axis_1e18_per_ohm_m_s": {"best conducting": {"300 K": [0.046, 0.46, 4.5, 41], "600 K": [0.042, 0.42, 4.2, 39], "900 K": [0.039, 0.39, 3.8, 36]}, "second": {"300 K": [0.012, 0.12, 1.2, 7.3], "600 K": [0.0089, 0.089, 0.86, 5.8], "900 K": [0.0068, 0.067, 0.65, 4.8]}, "third": {"300 K": [0.0065, 0.065, 0.62, 3.7], "600 K": [0.0047, 0.047, 0.45, 3.3], "900 K": [0.0037, 0.037, 0.36, 2.9]}}, "undoped_seebeck_coefficient_microvolt_per_K": {"900 K": -552}, "undoped_seebeck_coefficient_with_scattering_by_density_of_states_microvolt_per_K": {"900 K": -671}, "undoped_seebeck_coefficient_by_axis_microvolt_per_K": {"best conducting": {"900 K": -824}, "second": {"900 K": 83}, "third": {"900 K": -132}}, "undoped_conductivity_over_relaxation_time_1e18_per_ohm_m_s": {"900 K": 0.0013}, "undoped_conductivity_over_relaxation_time_by_axis_1e18_per_ohm_m_s": {"best conducting": {"900 K": 0.0026}, "second": {"900 K": 0.00081}, "third": {"900 K": 0.00049}}, "undoped_carriers_of_each_sign_per_cm3": {"900 K": 6.3e+16}, "fermi_level_above_the_conduction_band_bottom_eV": {"300 K": [-0.12, -0.06, 0.01, 0.12], "600 K": [-0.3, -0.18, -0.06, 0.11], "900 K": [-0.5, -0.32, -0.13, 0.08]}, "conductivity_mass_in_electron_masses": {"300 K": [1.3, 1.3, 1.3, 1.6], "600 K": [1.5, 1.5, 1.5, 1.8], "900 K": [1.7, 1.7, 1.7, 2.0]}, "seebeck_mass_in_electron_masses": {"300 K": [2.5, 2.5, 2.5, 2.5], "600 K": [2.4, 2.4, 2.4, 2.1], "900 K": [2.1, 2.1, 2.1, 1.8]}, "highest_power_factor_over_relaxation_time_1e10_W_per_m_K2_s": {"300 K": 12, "600 K": 24, "900 K": 30}, "doping_at_that_power_factor_per_cm3": {"300 K": 3e+20, "600 K": 5e+20, "900 K": 6e+20}, "seebeck_coefficient_at_that_power_factor_microvolt_per_K": {"300 K": -146, "600 K": -168, "900 K": -183}, "gap_of_these_bands_eV": 1.48}, "ground_state": {"method": "r²SCAN+rVV10", "program": "dft", "energy_above_hull_meV_per_atom": 0, "magnetic_order": "none"}, "notes_on_the_results": {"notes": ["The bands are r²SCAN's, corrected by a fit to HSE06's own levels at 36 k-points. Near the edges the fit misses a point that is left out of it by about 5 meV, on average.", "The bands have a gap of 1.48 eV, against a gap of 0.91 eV in r²SCAN with spin–orbit coupling.", "Within 0.3 eV of their bottom, the conduction bands have minima at a point near k = (0.4, −0.56, 0.4) (2 valleys). Here k is in the reciprocal axes of the conventional cell. Valleys with a barrier of under 15 meV between them count as one. Where two bands cross, the interpolation can make the crossing look like a valley.", "The sums count the calculated bands' states within 1.2 eV of the band edges, with BoltzTraP2's limit on the Fermi function's argument (fd._FD_XMAX) set to 60. For the second set, our script finds the mean squared velocity at each energy in bins of 0.005 meV, on up to eight randomly shifted k-meshes.", "BoltzTraP2 interpolated the bands from 2,116 k-points that symmetry leaves distinct, and misses further points near the edges by about 1 meV. The crystal's lattice planes lie up to 8.3 Å apart, so each k-point near a band edge was put on a line of 16 across the zone, at right angles to those planes. As a check, the sums were repeated with lines of half as many, and with a Fourier series that is smoother from one line to the next, each time with other random shifts. That changes the given tables of Seebeck coefficients and conductivities by 4% or less, with a coefficient's size taken as at least 86 μV/K and at most 500.", "The undoped values hang on the gap, and the coefficient above all on the assumption that electrons and holes have the same relaxation time. At 900 K they hold only for a perfect crystal, since a real one's defects can outnumber so few carriers. At 300 and 600 K so few carriers cross the gap that they aren't given.", "The remaining notes are on the crystal's structure and ground state.", "At its size, the gap in r²SCAN+rVV10 is typically 20 to 40% too narrow, by our tests, and can be under half the real one."]}, "run_times": {"this_property": ["r²SCAN single point, 2 runs (22 atoms): 9 s (3×3×3 k-mesh) and 18 s (80 k-points) on 16 vCPUs (AMD EPYC).", "r²SCAN single point with band energies, 3 runs (22 atoms, 48 k-points): from 22 s (bands at 30 k-points) to 52 s (bands at 151 k-points) on 16 vCPUs (AMD EPYC), summing to 1.7 min.", "r²SCAN+SOC single point with band energies, 50 runs (22 atoms, 36 k-points): from 47 s (bands at 6 k-points) to 7.4 min (bands at 46 k-points) on 16 vCPUs, summing to 2.2 h.", "Gaussian-process model of a hybrid's correction to the bands, 3 runs: 2 to 4 s each on 4 vCPUs (AMD EPYC), summing to 10 s.", "HSE06+SOC single point with band energies, 5 runs (22 atoms, 8 k-points, bands at 6 k-points, light settings): 4.2 to 5.7 min each on 32 vCPUs (AMD EPYC), summing to 23 min.", "BoltzTraP2, band interpolation and Boltzmann transport, 3 runs (22 atoms, 14 bands): from 19 s (1,060 irreducible k-points) to 35 s (2,116 irreducible k-points) on 4 vCPUs (AMD EPYC), summing to 87 s.", "BoltzTraP2, band interpolation and search for valleys (22 atoms, 14 bands, 485 irreducible k-points): 4 s on 4 vCPUs (AMD EPYC).", "Together these used 48 vCPU-hours."]}}